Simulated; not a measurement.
{"formula": "CaPdCuAl", "space_group": "R3m", "property": "electric field gradients and quadrupole couplings", "method": {"name": "r²SCAN", "program": "our DFT code", "known_error": "In our tests on 74 crystals, 83 quadrupole couplings of various elements lay typically 10% from the measured ones, and within 25% four times in five, though small ones can be far off."}, "notes": ["The gradients are for atoms at rest. Vzz is the tensor's principal value of largest size. A coupling is the size of eQVzz/h, for the isotope's tabulated quadrupole moment Q (Stone, IAEA, INDC(NDS)-0833, 2021).", "The gradient at Pd is what is left of large parts that cancel. In our repeats of gradients over 0.3 × 10²¹ V/m² that passed our other checks, our DFT code's and VASP's sizes differed by over a quarter at 3 of 36 sites of Pd and 12 of 55 of Pt."], "caution": "Some of these results are doubtful; see the notes after them.", "values": {"sites": {"Ca": {"Vzz_1e21_V_per_m2": -3.49, "asymmetry": 0.0, "isotope": "43Ca", "quadrupole_coupling_size_MHz": 3.45, "highest_NQR_line_MHz": 0.738}, "Pd": {"Vzz_1e21_V_per_m2": 8.96, "asymmetry": 0.0, "isotope": "105Pd", "quadrupole_coupling_size_MHz": 143, "highest_NQR_line_MHz": 42.9}, "Cu": {"Vzz_1e21_V_per_m2": 6.32, "asymmetry": 0.0, "Vzz_axis": "along c", "isotope": "63Cu", "quadrupole_coupling_size_MHz": 33.6, "highest_NQR_line_MHz": 16.8}, "Al": {"Vzz_1e21_V_per_m2": 4.32, "asymmetry": 0.0, "isotope": "27Al", "quadrupole_coupling_size_MHz": 15.3, "highest_NQR_line_MHz": 4.6}}}, "structure": {"cell": {"a": 4.305, "c": 14.929}, "sites": [["Ca", "3a", 0, 0, 0], ["Pd", "3a", 0, 0, 0.1956], ["Cu", "3a", 0, 0, 0.8066], ["Al", "3a", 0, 0, 0.5047]], "relaxed_in": "r²SCAN", "starting_structure": "a calculated one from the Alexandria database"}, "ground_state": {"method": "r²SCAN", "program": "our DFT code", "energy_above_hull_meV_per_atom": 53, "magnetic_order": "none"}, "notes_on_the_results": {"notes": ["By Löwdin's projections, Cu's d orbitals hold 9.75 electrons, and dxy + dx²−y² − (dxz + dyz)/2 − dz² is −0.05, with z along the axis of Vzz. These counts move charge from anions to cations, so they compare only between sites with like neighbours, and to about 0.03 electron. A positive imbalance makes Vzz more positive, but uneven p orbitals, which aren't counted, often outweigh it.", "At Ca, Pd and Al, a coarser mesh of k-points may change the gradient by up to a quarter, or by 0.04 × 10²¹ V/m² where it is small."]}, "run_times": {"this_property": ["Our DFT code, r²SCAN single point with electric field gradients (4 atoms, 16,000 k-points): 36 s on 16 vCPUs (AMD EPYC).", "Our DFT code, r²SCAN single point with electric field gradients (4 atoms, 5,400 k-points): 47 s on 4 vCPUs (AMD EPYC).", "Our DFT code, r²SCAN single point (4 atoms, 3,125 k-points): 37 s on 4 vCPUs (AMD EPYC).", "Together these used 15 vCPU-minutes."]}}